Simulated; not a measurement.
{"material": "amorphous SiO₂/largely crystalline HfO₂ with an oxide layer of Tm, at 10.9×10¹⁴ cations/cm²", "family": "thinner and thicker dipole layers between amorphous silica and largely crystalline hafnia", "design": {"dopant": "Tm", "codopant": null, "share": 50, "cations": 12}, "added_cations_1e14_per_cm2": {"Tm": 10.88}, "method": "Learned potentials made this structure. NEP89 quenched the two films, and PET-MAD relaxed them, and then, with every mass set to 25 u, melted the middle of the stack at 5000 K, held it at 3200 K for 4.5 ps, cooled it to 1400 K in 9 ps and then to 100 K, and relaxed it. r²SCAN in our DFT code at 500 eV (PAW, Γ point, dipole correction) then relaxed it for up to 12 steps, towards 0.12 eV/Å. Atoms tagged 0 stayed where the potentials put them, and those tagged 2 moved as one body. The undoped stacks' and crystalline oxides' values were calculated beforehand in our DFT code, with the same PAW files. A threshold shift is the vacuum step of a blank, which is the same stack with a layer of HfO₂, less this stack's. The learned potential is poor for open 4f shells, so it melted Lu in place of Tm, and only the DFT relaxation tells the two apart. There Tm is trivalent, with its 4f electrons held in the core, so their levels are left out of the gap. The blank's layer has as many cations as this one. What HSE06 adds to the blank is taken from a blank with eight. No cell was tested for whether bonds still join the silica to the hafnia.", "check_against_measurements": "At this dose the method failed its check. With La, Al and Y, mean shifts from the blank were 0.37 V off, where predicting no shift gives 0.29, though the three came out in the measured order. From the stack with no layer, which wasn't the check's zero, they were 0.20 V off. The measured values were interpolated or scaled from other doses, and the other elements and quantities are unchecked at this one. No measured shift was compared for Tm.", "limits": "There is no silicon channel, gate metal or fixed charge, and the layer was put at the interface by hand. The potentials have no explicit long-range electrostatics. PET-MAD's energies favour large dipoles more than r²SCAN's do, so it probably exaggerates differences between layers. The slab's free faces can set its gap. The melt's height is fixed by an assumed volume for each oxide, which the added thickness mostly repeats.", "note": "This is one small glass. Its step scatters from glass to glass by 0.6 to 1.2 V, depending on the layer, so only the mean of many is a prediction. A state's shares are as our DFT code divides it among the atoms, and another division would give other shares.", "caution": "Some of these results are doubtful; see the notes after them.", "zero_of_the_shifts": "The blank only adds HfO₂ to HfO₂, which should shift nothing, yet its vacuum step lies 0.41 ± 0.05 V from that of the stack with no layer, for an unknown cause. So the zero of these shifts is unsure by about that much, and those from the blank were mostly more negative than the measured ones. This layer's mean shift is negative from the blank and positive from the stack with no layer, so the calculation doesn't show which way it moves a threshold.", "threshold_shift_of_all_cells_V": {"mean": -0.392, "standard_error": 0.08, "cells": 128, "mean_from_the_stack_with_no_layer": 0.018}, "r2SCAN": {"vacuum_step_hafnia_less_silica_eV": 0.146, "slab_gap_eV": 3.891, "highest_filled_state_shares": {"O": 0.92, "Si": 0.0, "Hf": 0.03, "Tm": 0.05}, "lowest_empty_state_shares": {"O": 0.72, "Si": 0.23, "Hf": 0.0, "Tm": 0.04}, "threshold_shift_V": -1.95, "largest_force_left_eV_per_angstrom": 0.075, "dopants": {"Tm": {"effective_coordination_number": 5.21, "oxygen_bond_angstrom": 2.21, "share_of_its_oxygens_on_Si": 0.42, "share_of_its_oxygens_on_Hf": 0.49}}, "Si_O_Si_bridges": 41, "oxygens_on_one_Si": 15, "O_O_bonds": 0}, "structure_from_the_learned_potentials": {"cell_angstrom": [10.5, 10.5, 30.0], "elements": "O O Si O O O O Si O O O Si O O O Si O Si Si O O O O O O O Si O Si Si O O O Si O O Si O Si O Si O O O O Si O O Si O Si O O O O Si O O Si O O Si Si O O Si Si O Si Si O O O O Hf O O O O O O O O O Hf Hf O Hf Hf O O Hf O Hf O O O Hf O Hf Hf O O O O O O Hf Hf O O O Hf Hf O O Hf O Hf O O Hf O O O Hf O O O O Hf Hf O Hf O O O Hf O O O O Hf Hf O Tm O O O O O Tm O Tm Tm O Tm O O O Tm O Tm O O O O Tm Tm Tm O O Tm Tm", "tags": "100010011000011001001011001001101010111110011001111100111000010011110011221211122212221211122112112121212221221112121211222212211112221121112121111111111111111111111111111111", "positions_angstrom": [[6.321, 9.073, 9.689], [10.329, 9.98, 5.273], [3.38, 1.358, 5.976], [6.757, 5.049, 8.17], [0.911, 9.298, 9.65], [6.169, 8.656, 5.473], [4.841, 9.188, 7.655], [3.968, 6.613, 11.015], [5.054, 9.944, 12.562], [3.032, 5.545, 5.048], [8.821, 7.913, 5.349], [7.364, 7.682, 6.016], [7.902, 3.769, 6.201], [8.393, 7.581, 10.232], [3.14, 2.161, 10.18], [0.332, 0.782, 6.092], [10.494, 8.426, 7.381], [4.172, 2.098, 8.969], [10.331, 9.633, 8.471], [9.469, 2.91, 8.197], [8.922, 4.462, 10.146], [4.723, 3.605, 8.797], [4.559, 6.157, 9.534], [5.324, 0.953, 9.257], [10.488, 4.592, 6.493], [1.016, 7.548, 5.082], [10.081, 3.528, 9.552], [3.54, 8.05, 5.71], [9.413, 3.357, 6.637], [7.283, 4.632, 15.677], [1.972, 2.14, 12.512], [0.295, 0.471, 7.695], [0.159, 2.584, 10.756], [10.304, 8.426, 5.751], [5.103, 7.335, 11.945], [1.853, 0.997, 5.656], [2.231, 9.034, 10.577], [6.253, 4.677, 10.652], [5.773, 8.603, 12.878], [6.186, 3.952, 14.214], [0.366, 1.868, 12.375], [9.912, 2.078, 5.769], [6.963, 6.157, 5.713], [8.179, 5.326, 17.062], [0.892, 4.472, 9.036], [3.625, 4.202, 5.814], [1.872, 6.428, 7.214], [2.621, 7.447, 10.671], [7.725, 8.519, 9.086], [3.624, 9.708, 9.942], [5.547, 4.898, 9.236], [9.138, 9.848, 15.247], [3.558, 1.579, 7.583], [3.666, 2.724, 5.125], [5.133, 2.388, 12.4], [5.023, 9.85, 9.113], [5.703, 7.958, 14.364], [4.324, 0.111, 5.509], [2.386, 6.914, 5.73], [5.187, 4.408, 6.182], [7.48, 7.823, 7.616], [8.497, 7.517, 11.882], [4.714, 9.126, 6.054], [2.556, 3.998, 7.038], [9.823, 7.697, 12.733], [7.729, 4.557, 11.211], [6.458, 2.646, 13.256], [3.761, 5.139, 14.97], [6.7, 4.818, 6.559], [1.29, 4.928, 7.449], [7.369, 8.497, 12.505], [8.788, 9.748, 8.918], [6.389, 5.694, 24.888], [1.139, 8.448, 23.127], [6.668, 5.111, 18.496], [1.131, 5.72, 22.936], [6.139, 6.747, 19.646], [1.401, 2.938, 20.183], [2.918, 4.614, 21.325], [4.643, 8.45, 23.115], [4.642, 0.475, 22.93], [6.39, 0.444, 24.883], [6.327, 4.134, 21.356], [2.887, 5.696, 24.882], [9.892, 9.568, 23.425], [8.137, 1.731, 24.52], [2.059, 9.837, 20.918], [8.138, 6.98, 24.517], [0.995, 2.672, 18.098], [4.069, 9.554, 17.441], [1.517, 8.768, 18.31], [4.639, 1.733, 24.514], [4.638, 3.199, 23.125], [0.87, 1.171, 20.904], [4.05, 1.318, 19.649], [9.889, 8.133, 24.952], [7.033, 8.592, 17.296], [8.154, 3.333, 20.688], [6.387, 8.135, 24.939], [3.152, 10.12, 19.154], [4.639, 6.985, 24.509], [7.458, 5.998, 14.737], [6.387, 2.885, 24.949], [6.848, 3.162, 18.935], [1.135, 3.196, 23.124], [9.886, 5.691, 24.888], [8.145, 8.445, 23.127], [8.225, 10.471, 20.551], [9.884, 4.315, 23.417], [9.886, 2.883, 24.945], [7.73, 3.346, 12.261], [1.932, 6.089, 16.727], [5.247, 2.764, 20.142], [2.886, 4.316, 23.417], [10.002, 9.802, 21.399], [2.892, 8.134, 24.938], [0.615, 8.473, 20.102], [9.892, 0.442, 24.896], [3.702, 4.938, 16.972], [9.336, 9.526, 19.103], [2.886, 2.884, 24.944], [2.892, 9.567, 23.413], [8.145, 0.469, 22.939], [4.64, 5.72, 22.932], [2.169, 7.695, 14.27], [1.137, 1.731, 24.516], [2.893, 0.443, 24.881], [4.419, 6.847, 17.348], [6.994, 9.042, 21.079], [9.479, 1.721, 20.442], [5.411, 8.247, 18.272], [6.389, 4.316, 23.419], [8.135, 3.192, 23.125], [1.136, 6.982, 24.516], [10.479, 5.337, 15.202], [2.589, 3.288, 17.197], [8.136, 5.719, 22.935], [1.037, 5.077, 20.61], [8.2, 5.16, 19.782], [1.296, 0.772, 18.911], [1.134, 0.473, 22.935], [7.141, 1.426, 13.99], [6.396, 9.568, 23.414], [10.281, 5.882, 17.051], [3.64, 5.325, 11.947], [9.374, 4.705, 13.608], [6.848, 1.557, 20.733], [9.792, 7.718, 16.745], [0.831, 4.925, 12.525], [2.108, 9.733, 12.0], [10.014, 6.913, 20.602], [10.351, 9.949, 17.154], [8.406, 3.537, 15.294], [7.956, 6.962, 21.019], [4.088, 6.333, 20.678], [5.885, 4.601, 16.6], [7.91, 8.125, 15.536], [10.226, 1.702, 16.86], [0.38, 4.64, 18.608], [1.373, 9.788, 15.67], [3.729, 0.907, 11.933], [10.29, 0.436, 12.718], [9.047, 1.473, 14.849], [4.614, 4.563, 19.034], [2.041, 6.837, 20.233], [9.865, 4.216, 21.412], [4.236, 8.594, 19.925], [0.664, 9.197, 13.726], [1.845, 5.714, 14.262], [2.153, 3.913, 11.281], [10.124, 2.766, 13.475], [8.052, 5.895, 12.098], [2.609, 8.231, 16.374], [5.318, 5.845, 13.802]]}, "structure_after_r2SCAN": {"cell_angstrom": [10.5, 10.5, 30.0], "elements": "O O Si O O O O Si O O O Si O O O Si O Si Si O O O O O O O Si O Si Si O O O Si O O Si O Si O Si O O O O Si O O Si O Si O O O O Si O O Si O O Si Si O O Si Si O Si Si O O O O Hf O O O O O O O O O Hf Hf O Hf Hf O O Hf O Hf O O O Hf O Hf Hf O O O O O O Hf Hf O O O Hf Hf O O Hf O Hf O O Hf O O O Hf O O O O Hf Hf O Hf O O O Hf O O O O Hf Hf O Tm O O O O O Tm O Tm Tm O Tm O O O Tm O Tm O O O O Tm Tm Tm O O Tm Tm", "tags": "100010011000011001001011001001101010111110011001111100111000010011110011221211122212221211122112112121212221221112121211222212211112221121112121111111111111111111111111111111", "positions_angstrom": [[6.328, 9.073, 9.674], [10.329, 9.98, 5.273], [3.38, 1.358, 5.976], [6.757, 5.049, 8.17], [0.898, 9.309, 9.647], [6.169, 8.656, 5.473], [4.841, 9.188, 7.655], [3.948, 6.649, 10.953], [5.113, 9.988, 12.404], [3.032, 5.545, 5.048], [8.821, 7.913, 5.349], [7.364, 7.682, 6.016], [7.902, 3.769, 6.201], [8.437, 7.57, 10.164], [3.12, 2.13, 10.146], [0.332, 0.782, 6.092], [10.494, 8.426, 7.381], [4.182, 2.09, 8.967], [10.331, 9.633, 8.471], [9.469, 2.91, 8.197], [8.898, 4.517, 10.074], [4.723, 3.605, 8.797], [4.506, 6.159, 9.465], [5.349, 0.958, 9.228], [10.488, 4.592, 6.493], [1.016, 7.548, 5.082], [10.065, 3.559, 9.541], [3.54, 8.05, 5.71], [9.413, 3.357, 6.637], [7.268, 4.678, 15.576], [1.939, 2.181, 12.471], [0.295, 0.471, 7.695], [0.127, 2.602, 10.721], [10.304, 8.426, 5.751], [5.106, 7.381, 11.831], [1.853, 0.997, 5.656], [2.227, 9.061, 10.556], [6.216, 4.741, 10.639], [5.799, 8.64, 12.761], [6.205, 4.002, 14.04], [0.338, 1.893, 12.33], [9.912, 2.078, 5.769], [6.963, 6.157, 5.713], [8.133, 5.38, 16.952], [0.889, 4.488, 9.023], [3.625, 4.202, 5.814], [1.872, 6.428, 7.214], [2.602, 7.475, 10.61], [7.732, 8.533, 9.071], [3.611, 9.734, 9.902], [5.524, 4.916, 9.216], [9.166, 9.837, 15.105], [3.558, 1.579, 7.583], [3.666, 2.724, 5.125], [5.12, 2.428, 12.266], [5.03, 9.858, 9.113], [5.714, 8.016, 14.248], [4.324, 0.111, 5.509], [2.386, 6.914, 5.73], [5.187, 4.408, 6.182], [7.48, 7.823, 7.616], [8.51, 7.509, 11.814], [4.714, 9.126, 6.054], [2.556, 3.998, 7.038], [9.835, 7.667, 12.661], [7.706, 4.577, 11.144], [6.447, 2.667, 13.127], [3.732, 5.137, 14.834], [6.7, 4.818, 6.559], [1.29, 4.928, 7.449], [7.389, 8.519, 12.383], [8.78, 9.769, 8.883], [6.25, 5.625, 24.714], [1.0, 8.379, 22.954], [6.593, 5.082, 18.353], [0.992, 5.651, 22.762], [6.058, 6.704, 19.516], [1.27, 2.898, 20.035], [2.799, 4.56, 21.158], [4.504, 8.381, 22.942], [4.502, 0.406, 22.757], [6.25, 0.375, 24.71], [6.188, 4.078, 21.177], [2.747, 5.626, 24.708], [9.752, 9.499, 23.251], [7.998, 1.662, 24.347], [1.961, 9.777, 20.79], [7.999, 6.911, 24.344], [0.945, 2.658, 17.963], [4.049, 9.558, 17.348], [1.487, 8.737, 18.187], [4.5, 1.664, 24.341], [4.498, 3.129, 22.952], [0.758, 1.127, 20.744], [3.9, 1.303, 19.532], [9.75, 8.064, 24.779], [6.994, 8.663, 17.21], [8.041, 3.27, 20.521], [6.248, 8.066, 24.766], [3.076, 10.069, 19.045], [4.5, 6.916, 24.336], [7.455, 6.033, 14.628], [6.248, 2.816, 24.775], [6.76, 3.127, 18.753], [0.996, 3.127, 22.951], [9.747, 5.622, 24.714], [8.006, 8.376, 22.954], [8.127, 10.413, 20.361], [9.745, 4.246, 23.244], [9.746, 2.814, 24.772], [7.739, 3.318, 12.125], [1.914, 6.098, 16.598], [5.152, 2.72, 19.957], [2.746, 4.247, 23.244], [9.886, 9.729, 21.238], [2.753, 8.065, 24.765], [0.539, 8.411, 19.971], [9.753, 0.373, 24.723], [3.645, 4.933, 16.841], [9.277, 9.462, 18.955], [2.747, 2.815, 24.771], [2.753, 9.498, 23.24], [8.005, 0.4, 22.766], [4.501, 5.651, 22.758], [2.139, 7.734, 14.167], [0.998, 1.662, 24.343], [2.754, 0.374, 24.708], [4.417, 6.839, 17.208], [6.892, 8.993, 20.879], [9.367, 1.662, 20.297], [5.376, 8.238, 18.177], [6.25, 4.247, 23.246], [7.996, 3.122, 22.951], [0.997, 6.913, 24.343], [10.456, 5.377, 15.085], [2.518, 3.285, 17.029], [7.997, 5.65, 22.762], [0.915, 5.041, 20.469], [8.104, 5.105, 19.643], [1.205, 0.734, 18.758], [0.995, 0.404, 22.762], [7.095, 1.439, 13.878], [6.256, 9.498, 23.24], [10.259, 5.902, 16.929], [3.609, 5.385, 11.907], [9.337, 4.713, 13.522], [6.732, 1.499, 20.531], [9.775, 7.738, 16.638], [0.789, 4.91, 12.406], [2.115, 9.75, 11.978], [9.929, 6.848, 20.45], [10.352, 9.959, 17.073], [8.371, 3.564, 15.212], [7.867, 6.917, 20.867], [4.005, 6.265, 20.526], [5.85, 4.598, 16.436], [7.887, 8.147, 15.464], [10.13, 1.708, 16.772], [0.314, 4.62, 18.449], [1.39, 9.837, 15.591], [3.692, 0.922, 11.934], [10.274, 0.443, 12.587], [8.986, 1.493, 14.802], [4.522, 4.538, 18.859], [1.949, 6.793, 20.089], [9.745, 4.153, 21.248], [4.156, 8.548, 19.801], [0.594, 9.233, 13.698], [1.829, 5.747, 14.134], [2.157, 3.926, 11.217], [10.103, 2.76, 13.453], [8.023, 5.91, 12.032], [2.613, 8.246, 16.271], [5.31, 5.884, 13.709]]}, "notes_on_the_results": {"known_limit": "Where our DFT code holds a lanthanide's 4f shell in the core, it uses pslibrary's PAW files with an added f projector. That projector was set by agreement with VASP, so a repeat in VASP isn't wholly independent. "}, "run_times": ["melt and quench of 2 cells with the learned potential PET-MAD, 64 runs (174 atoms): 3,238 to 5,021 s each on 4 vCPUs (AMD EPYC).", "r²SCAN relaxation in our DFT code, 128 runs (174 atoms): 156 to 1,093 s each on 16 vCPUs (AMD EPYC, Intel Xeon).", "HSE06 single point in our DFT code, 4 runs (174 atoms): 609 to 1,750 s each on 16 vCPUs (AMD EPYC, Intel Xeon)."]}